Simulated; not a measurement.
{"formula": "In7AlP8", "space_group": "F-43m", "property": "point defect", "of": {"defect": "P on Al's site"}, "method": {"name": "DD-RSH-CAM supercell at one k-point, with the atoms held where r²SCAN+rVV10 left them after a search in PBEsol, and corrected for its size", "program": "VASP 6.6.1, with our DFT code for the band gap and the permittivities, and pydefect 0.10.1 for the correction", "known_error": "This sort of defect wasn't checked systematically, but donors' levels deeper than 0.1 eV were 0.4 eV from measured ones on average, and anion vacancies' 0.2 eV."}, "notes": ["Charges from +2 to −2 were calculated, in a supercell of 64 atoms whose images lie 11.7 Å apart. There, at one mean-value k-point, away from Γ, VASP relaxed 15 defect structures with PBEsol, and then, with r²SCAN+rVV10, the best at each charge that the defect held. A relaxation stops, often at its first step in the second functional, once it is predicted to gain under 4 meV more in the first or 8 meV in the second, and that gain is counted. One that runs out of steps may have up to 50 meV left. The size correction (after Kumagai and Oba) uses a static permittivity of 12.0.", "Only the nearest neighbours are listed, so longer bonds may be left out.", "The remaining notes are on the crystal's structure and ground state.", "The gap in r²SCAN+rVV10 is typically 20 to 30% too narrow, by our tests."], "caution": "Some of these results are doubtful; see the notes after them.", "structure": {"cell": {"a": 11.663}, "sites": [["In", "4a", 0, 0, 0], ["In", "24g", 0.0006, 0.25, 0.25], ["Al", "4b", 0.5, 0.5, 0.5], ["P", "16e", 0.3806, 0.3806, 0.3806], ["P", "16e", 0.875, 0.875, 0.875]], "relaxed_in": "r²SCAN+rVV10", "starting_structure": "an ordered model of a disordered alloy, made by putting other elements into a structure from the Materials Project or the Crystallography Open Database and relaxing it with the learned potential PET-OMat"}, "values": {"host_band_gap_eV": 1.75, "stable_charges": [2, 1, 0], "transition_levels": [{"charges": "+2/+1", "above_valence_band_eV": 0.88, "below_conduction_band_eV": 0.87}, {"charges": "+1/0", "above_valence_band_eV": 1.08, "below_conduction_band_eV": 0.66}]}, "ground_state": {"method": "r²SCAN+rVV10", "program": "our DFT code", "energy_above_hull_meV_per_atom": 9, "magnetic_order": "none"}, "notes_on_the_results": {"notes": ["VASP then ran DD-RSH-CAM on five of the defect's structures and on the perfect cell, with the atoms held. Those are the states that were stable in r²SCAN or might become so, and the hybrid hasn't tested any other charge. The valence-band top is the perfect cell's highest level, moved by r²SCAN's step from its k-point to the true top, and the gap of 1.7 eV is DD-RSH-CAM's by our DFT code. DD-RSH-CAM's share of exact exchange falls from 100% at short range to 11% at long range, which is the inverse of the crystal's electronic permittivity, and is half way between at 0.4 Å.", "As the Fermi level rises through the gap, the defect's charge goes from +2 to +1, then 0. (+2/+1) lies 0.88 eV above the valence-band top and 0.87 eV below the conduction-band bottom. (+1/0) lies 1.08 eV above the valence-band top and 0.66 eV below the conduction-band bottom. No negative state was found to be stable in the gap (though −1 misses by under 0.01 eV).", "Counting from the valence-band top, the study from r²SCAN+rVV10's energies, in HSE06's gap of 1.7 eV, has (+2/+1) at 0.72 eV; (+1/0) at 0.95 eV; (0/−1) at 1.61 eV. That puts (+2/+1) 0.97 eV, (+1/0) 0.74 eV and (0/−1) 0.08 eV below HSE06's conduction-band bottom.", "At a charge of +2, it has 4 P at 2.27 Å, where Al had 4 P at 2.41 Å. At a charge of +1, with one unpaired electron and 63% of the atoms' spin on four P, it has 4 P at 2.29 to 2.36 Å, where Al had 4 P at 2.41 Å. At a charge of 0, it has 4 P at 2.33 to 2.46 Å, where Al had 4 P at 2.41 Å.", "The charge +1 is stable by only 0.10 eV, which is within this method's error, so it may not be stable at all."]}, "run_times": {"this_property": ["Our DFT code, r²SCAN DFPT permittivity and Born charges with their ground state (16 atoms, 4×4×4 k-mesh, 4×4×4 k-mesh for the density and further k-points of its own for the field's response): 43 s on 16 vCPUs (AMD EPYC).", "Our DFT code, RPA@r²SCAN dielectric matrix at one q-point with its ground state (16 atoms, 1 k-point, 1,654 empty bands, 150 eV screening cutoff): 37 s on 16 vCPUs (AMD EPYC).", "Our DFT code, DD-RSH-CAM single point (16 atoms, 4×4×4 k-mesh): 54 s on 16 vCPUs (AMD EPYC).", "Our DFT code, r²SCAN single point, 2 runs (16 atoms): 6 s (3×3×3 k-mesh) and 10 s (5×5×5 k-mesh) on 4 vCPUs (AMD EPYC).", "Our DFT code, r²SCAN single point with band energies, 3 runs (16 atoms): from 11 s (3×3×3 k-mesh, bands at 2 k-points) to 17 s (4×4×4 k-mesh, bands at 4 k-points) on 4 vCPUs (AMD EPYC), summing to 42 s.", "Our DFT code, HSE06 single point (16 atoms, 4×4×4 k-mesh): 47 s on 16 vCPUs (AMD EPYC).", "Our DFT code, r²SCAN DFPT Γ-point phonons, permittivity and Born charges with their ground state (16 atoms, 4×4×4 k-mesh, 4×4×4 k-mesh for the density and further k-points of its own for the field's response): 74 s on 16 vCPUs (AMD EPYC).", "pydefect, finite-size charge corrections, 19 runs: 2 to 3 s each on 4 vCPUs, summing to 43 s.", "Its runs, timed or not, include those on the perfect crystal, and the semilocal search for the defect's structures."]}}